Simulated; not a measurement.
{"material": "amorphous B₆₉N₃₁ at 2.935 g/cm³", "family": "covalent amorphous films", "design": {"base": "B", "second": "N", "second_percent": 31, "third": null, "third_percent": 0, "fourth": null, "fourth_percent": 0, "packing": 94}, "nominal_atomic_percent": {"B": 69.0, "N": 31.0}, "method": "One cell of this glass, which learned potentials quenched from the melt and DFT then relaxed. One cell's values scatter about the glass's. Springs hindered gas molecules from forming while it was hot, and where there is Si they also hinder any O from bonding to C or H. The density is an input. So fast a quench leaves far more dangling bonds than a real film has, and the composition may really crystallise or unmix. VASP then calculated the cells in r²SCAN+rVV10 at one k-point, without spin. A cell counts as relaxed if no force is over 0.15 eV/Å. A learned potential proposes how the ions follow a strain or a field, and directions in which it slides are pinned. That can leave one cell's modulus a fifth too high. The moduli are Voigt's averages, an upper bound. Neighbours are counted within 0.4 Å of the sum of their covalent radii but not across four-membered rings, and their means are over the atoms other than hydrogen. The mean bond length averages each kind of bond's median, and leaves out bonds to hydrogen. The formation energy is from the elements' crystals and molecules, whose runs had their own cutoff and k-meshes, with no correction. The electrons' responses are plain r²SCAN's. The spectrum is of independent electrons on a finer mesh, with the empty bands raised by HSE06's shift. The index is at 633 nm, from ε∞ in a finite field, with that spectrum's dispersion. A defect's absorption can pull a cell's index below √ε∞.", "check_against_measurements": {"summary": "Against measurements on deposited films, at their measured densities, this method's mean error, and its root-mean-square error in a change, were: Young's modulus 15% high and 31% (9 cases, and 4 with no value); index 31% high and 76% (10 cases, and 7 with no value); dielectric constant κ 4% low and 23% (13 cases, and 1 with no value). Over amorphous materials of all sorts, they were 1% high and 2% for 50 bond lengths, and 1% high and 13% for 53 coordination numbers. The index did no better than predicting no change. No formation energy or thermal conductivity was compared.", "properties": {"Young's modulus": {"bar": "missed, with an error in a change of 31%, against a bar of 22% and 143% for predicting no change", "least_change_taken_as_resolved": "37%"}, "dielectric constant κ": {"bar": "missed, with an error in a change of 23%, against a bar of 15% and 40% for predicting no change", "least_change_taken_as_resolved": "27%"}, "mean bond length": {"bar": "missed, with an error in a change of 2.7% among films, against a bar of 2% and 22% for predicting no change", "least_change_taken_as_resolved": "4%"}, "mean coordination number": {"bar": "missed, with an error in a change of 13% (15% among films), against a bar of 10% and 69% for predicting no change", "least_change_taken_as_resolved": "17%"}}, "failed": {"refractive index": "an error in a change of 76%, against a bar of 3.5% and 18% for predicting no change"}}, "atoms_in_the_cell": {"B": 69, "N": 31}, "density_g_per_cm3": 2.935, "youngs_modulus_gpa": 521.486, "mean_coordination": 4.44, "mean_bond_length_angstrom": 1.661, "formation_energy_ev_per_atom": -0.483, "pressure_gpa": 3.6, "bulk_modulus_gpa": 283.481, "shear_modulus_gpa": 218.487, "failures": [], "structure_from_the_learned_potential": {"cubic_cell_side_angstrom": 8.74, "positions_angstrom": {"B": [[0.836, 3.979, 7.437], [3.536, 3.149, 2.846], [4.96, 5.412, 3.982], [7.541, 5.945, 3.985], [3.495, 7.998, 4.774], [6.295, 5.177, 6.121], [5.746, 7.406, 5.13], [2.661, 7.717, 7.764], [4.393, 8.112, 7.183], [1.561, 6.041, 2.753], [0.11, 5.68, 1.931], [5.78, 3.735, 0.621], [2.596, 6.504, 0.277], [7.611, 1.526, 3.787], [7.079, 8.147, 2.748], [1.499, 8.248, 6.596], [8.047, 2.697, 0.453], [4.983, 2.446, 3.489], [2.784, 0.028, 0.27], [3.928, 8.46, 3.13], [8.042, 3.663, 5.039], [3.936, 5.704, 0.802], [1.672, 2.72, 0.538], [5.187, 5.901, 8.332], [2.422, 0.499, 5.281], [1.257, 5.573, 8.66], [2.5, 6.148, 4.258], [2.005, 3.199, 3.552], [4.418, 3.818, 7.359], [3.545, 1.566, 6.338], [3.883, 5.955, 6.21], [4.784, 5.73, 2.304], [2.339, 1.557, 8.298], [3.65, 1.453, 0.642], [0.229, 0.805, 1.665], [7.018, 3.771, 2.667], [3.286, 3.858, 5.017], [8.086, 8.174, 5.129], [8.019, 7.5, 0.201], [5.271, 0.907, 2.82], [2.685, 8.658, 1.992], [7.61, 5.176, 8.353], [1.699, 7.632, 4.851], [0.041, 6.017, 6.239], [3.153, 6.669, 2.101], [8.666, 1.739, 5.946], [0.574, 2.966, 2.826], [0.744, 7.527, 3.239], [1.228, 4.982, 4.333], [2.475, 6.115, 7.208], [6.957, 7.328, 7.375], [6.157, 8.119, 0.333], [6.215, 0.841, 6.184], [3.281, 4.235, 8.628], [5.095, 4.05, 2.945], [6.501, 1.471, 1.679], [5.098, 1.571, 8.353], [5.487, 2.769, 5.244], [6.954, 3.04, 7.19], [4.232, 4.113, 1.449], [7.7, 1.232, 8.421], [6.39, 5.973, 1.675], [1.23, 0.522, 4.071], [3.738, 1.442, 2.384], [5.582, 8.357, 3.726], [0.958, 3.036, 6.058], [1.723, 1.337, 6.687], [5.988, 1.377, 4.391], [1.322, 0.214, 8.15]], "N": [[3.672, 5.296, 4.807], [8.007, 3.041, 3.608], [6.274, 0.838, 0.3], [4.988, 5.201, 6.953], [8.015, 7.42, 3.752], [7.436, 1.597, 6.9], [0.556, 2.386, 1.446], [8.584, 5.154, 4.877], [4.097, 2.98, 5.935], [1.249, 0.113, 2.555], [5.451, 7.373, 8.037], [4.77, 0.835, 6.993], [8.603, 0.841, 4.737], [6.802, 8.14, 6.014], [6.166, 5.944, 4.755], [8.665, 6.017, 0.455], [6.31, 5.185, 0.358], [1.122, 5.462, 7.096], [5.583, 3.014, 8.01], [6.844, 7.424, 1.418], [1.838, 3.693, 4.98], [0.474, 7.446, 5.855], [6.843, 2.967, 1.405], [8.098, 3.771, 8.052], [0.019, 0.135, 0.225], [4.363, 7.382, 5.825], [6.663, 3.677, 5.781], [7.402, 5.897, 6.972], [7.646, 0.805, 2.429], [7.499, 5.296, 2.575], [1.767, 4.062, 0.02]]}}, "structure_relaxed_by_dft": {"cubic_cell_side_angstrom": 8.74, "positions_angstrom": {"B": [[0.841, 3.948, 7.42], [3.534, 3.138, 2.742], [5.001, 5.402, 3.988], [7.56, 5.947, 3.974], [3.453, 7.973, 4.799], [6.303, 5.185, 6.128], [5.752, 7.414, 5.124], [2.569, 7.663, 7.78], [4.424, 8.126, 7.202], [1.53, 6.053, 2.735], [0.082, 5.677, 1.921], [5.761, 3.749, 0.627], [2.558, 6.469, 0.326], [7.595, 1.54, 3.793], [7.067, 8.167, 2.749], [1.475, 8.269, 6.606], [8.037, 2.711, 0.467], [4.989, 2.434, 3.432], [2.805, 0.001, 0.187], [3.903, 8.465, 3.17], [8.045, 3.666, 5.029], [3.944, 5.731, 0.804], [1.626, 2.696, 0.535], [5.181, 5.917, 8.362], [2.442, 0.523, 5.262], [1.22, 5.563, 8.686], [2.588, 6.184, 4.114], [2.042, 3.15, 3.546], [4.424, 3.827, 7.377], [3.559, 1.55, 6.309], [3.892, 5.945, 6.229], [4.781, 5.733, 2.29], [2.328, 1.549, 8.303], [3.603, 1.412, 0.707], [0.215, 0.824, 1.665], [7.004, 3.772, 2.683], [3.283, 3.91, 5.136], [8.095, 8.174, 5.114], [8.011, 7.5, 0.24], [5.247, 0.864, 2.848], [2.723, 8.697, 1.972], [7.602, 5.179, 8.345], [1.682, 7.619, 4.806], [0.055, 6.01, 6.232], [3.231, 6.703, 2.173], [8.655, 1.73, 5.93], [0.588, 2.965, 2.85], [0.76, 7.556, 3.246], [1.233, 4.922, 4.268], [2.464, 6.079, 7.168], [6.945, 7.331, 7.362], [6.186, 8.109, 0.322], [6.222, 0.836, 6.172], [3.25, 4.276, 8.646], [5.107, 4.037, 2.926], [6.491, 1.491, 1.672], [5.097, 1.557, 8.361], [5.5, 2.793, 5.26], [6.956, 3.037, 7.206], [4.217, 4.12, 1.441], [7.688, 1.229, 8.424], [6.387, 5.964, 1.679], [1.234, 0.535, 4.048], [3.738, 1.395, 2.411], [5.61, 8.394, 3.771], [0.975, 3.008, 6.06], [1.714, 1.352, 6.676], [5.99, 1.396, 4.408], [1.281, 0.24, 8.141]], "N": [[3.696, 5.299, 4.804], [8.012, 3.042, 3.613], [6.268, 0.834, 0.305], [4.999, 5.203, 6.961], [8.024, 7.423, 3.731], [7.433, 1.595, 6.893], [0.536, 2.388, 1.462], [8.608, 5.139, 4.86], [4.115, 2.998, 5.955], [1.247, 0.125, 2.529], [5.474, 7.38, 8.026], [4.78, 0.838, 7.0], [8.609, 0.844, 4.723], [6.817, 8.142, 6.013], [6.18, 5.944, 4.761], [8.643, 6.031, 0.46], [6.315, 5.19, 0.349], [1.122, 5.452, 7.106], [5.573, 3.007, 8.022], [6.846, 7.424, 1.426], [1.876, 3.683, 4.978], [0.502, 7.438, 5.828], [6.841, 2.979, 1.403], [8.098, 3.772, 8.05], [0.002, 0.146, 0.236], [4.36, 7.382, 5.849], [6.672, 3.679, 5.783], [7.414, 5.906, 6.965], [7.632, 0.825, 2.433], [7.507, 5.282, 2.566], [1.737, 4.032, 0.019]]}}, "run_times": ["melt and quenches on learned NEPs in LAMMPS, and an anneal on PET-MAD-S 1.6, 6 runs (100 atoms): 5,361 to 5,892 s each on 4 vCPUs (AMD EPYC).", "r²SCAN+rVV10 relaxation in VASP, 6 runs (100 atoms): 225 to 1,253 s each on 16 vCPUs (AMD EPYC, Intel Xeon).", "r²SCAN response to a field in VASP, 4 runs (100 atoms): 330 to 543 s each on 16 vCPUs (Intel Xeon).", "r²SCAN+rVV10 force constants in VASP, 2 runs (100 atoms): 415 to 491 s each on 16 vCPUs (AMD EPYC, Intel Xeon).", "r²SCAN+rVV10 elastic constants in VASP, 4 runs (100 atoms): 403 to 1,048 s each on 16 vCPUs (Intel Xeon).", "HSE06 levels in VASP, 4 runs (100 atoms): 42 to 52 s each on 16 vCPUs (AMD EPYC, Intel Xeon).", "r²SCAN optical spectrum in VASP, 4 runs (100 atoms): 182 to 259 s each on 16 vCPUs (AMD EPYC).", "r²SCAN+rVV10 force constants in VASP, with no result, 2 runs: 308 to 407 s each on 16 vCPUs (AMD EPYC).", "r²SCAN+rVV10 elastic constants in VASP, with no result, 2 runs: 223 to 231 s each on 16 vCPUs (Intel Xeon)."]}